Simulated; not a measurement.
{"formula": "Pb3TiO5", "space_group": "P2_1", "property": "large polarons", "method": {"name": "r²SCAN, by Fröhlich's model and Feynman's solution of it, from the band masses, the Born charges and the vibrations at Γ", "program": "dft", "known_error": "In our tests on six simple semiconductors and halides, the electrons' coupling lay within 20% of the value that follows from measurements in five (listed by Devreese, arXiv:cond-mat/0004497) and was half of it in CuCl (whose measured phonon we took from memory), and holes, edges of d or f bands and compounds of Pb, Bi or Po weren't tested."}, "notes": ["Spin–orbit coupling is left out. Where an edge is made of the levels of Pb, other than s levels, it can change that carrier's mass severalfold, and the other values change with the mass.", "Masses are in electron masses, at the polar phonons' energy from each band edge, and α is the Fröhlich coupling. The model leaves out short-range forces, which can trap a carrier whatever its α.", "Here k is in the reciprocal vectors of the cell that is given.", "The remaining notes are on the crystal's structure and ground state.", "In a wide-gap oxide of Ti, V, Nb, Ta, Mo or W, the gap in r²SCAN is typically 0 to 15% below the measured edge of absorption, by our tests.", "With spin–orbit coupling a gap in r²SCAN is usually too narrow, so it needn't be nearer the real one than the gap without."], "structure": {"cell": {"a": 5.459, "b": 10.56, "c": 5.65, "beta": 93.63}, "sites": [["Pb", "2a", 0.0222, 0, 0.0096], ["Pb", "2a", 0.0091, 0.2711, 0.5024], ["Pb", "2a", 0.4727, 0.5167, 0.5488], ["Ti", "2a", 0.4714, 0.2793, 0.0465], ["O", "2a", 0.1436, 0.9558, 0.3947], ["O", "2a", 0.2014, 0.8154, 0.9011], ["O", "2a", 0.3266, 0.3598, 0.7862], ["O", "2a", 0.3191, 0.3471, 0.2959], ["O", "2a", 0.4117, 0.1117, 0.0399]], "relaxed_in": "r²SCAN", "starting_structure": "a calculated one from the Open Quantum Materials Database"}, "values": {"electron_frohlich_coupling": 2.63, "electron_polaron_binding_meV": 119, "electron_polaron_mass_m_e": 1.6, "hole_frohlich_coupling": 3.33, "hole_polaron_binding_meV": 153, "hole_polaron_mass_m_e": 3.2, "mean_longitudinal_polar_phonon_meV": 44}, "ground_state": {"method": "r²SCAN", "program": "dft", "energy_above_hull_meV_per_atom": 32, "magnetic_order": "none"}, "notes_on_the_results": {"notes": ["ε∞ is 5.03 and ε₀ is 18.9, and 1/ε∞ − 1/ε₀, as a mean over directions, is 0.144. The longitudinal polar modes that screen most lie between 18 and 92 meV. One mean stands for them only roughly.", "Electrons, at a point near k = (0.26, 0, 0.31): the conductivity mass is 0.93, and α uses ⟨√m⟩² = 0.95. Summed over the polar modes, α is 2.63, and with a mean phonon of 44 meV the length √(ħ/2mω) is 9.6 Å. The polaron is bound by 119 meV, and its mass is 1.6. Another valley at the zone-boundary point k = (0.5, 0, −0.5), 0.06 eV further from the gap, is left out.", "Holes, at the zone-boundary point k = (0, 0, 0.5): the conductivity mass is 1.5, and α uses ⟨√m⟩² = 1.5. Summed over the polar modes, α is 3.33, and with a mean phonon of 44 meV the length √(ħ/2mω) is 7.6 Å. The polaron is bound by 153 meV, and its mass is 3.2."]}, "run_times": {"this_property": ["r²SCAN DFPT Γ-point phonons, permittivity and Born charges with their ground state (18 atoms, 36 k-points, further k-points of its own for the field's response): 6 s on one H100 GPU.", "r²SCAN single point with band energies, 2 runs (18 atoms, 36 k-points): 23 s (bands at 105 k-points) and 33 s (bands at 197 k-points) on 16 vCPUs (AMD EPYC).", "r²SCAN single point with band energies, 4 runs (18 atoms, 36 k-points): from 16 s (bands at 1 k-point) to 20 s (bands at 5 k-points) on 4 vCPUs (AMD EPYC), summing to 73 s.", "Together these used 20 vCPU-minutes and 6 s of an H100."]}}